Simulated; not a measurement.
{"property": "capture of carriers at a defect's level", "host": "bulk 2H-MoS₂", "formula": "MoS2", "space_group": "P6_3/mmc", "defect": "Ti on a site of Mo", "symbol": "Ti_Mo", "level": "(0/-1)", "series": ["Capture at the levels of Ti_Mo in bulk 2H-MoS₂", "Capture at the (0/-1) level of Ti_Mo in bulk 2H-MoS₂, alone and with a neighbouring defect", "Capture at the (0/-1) level of defects on a site of Mo in bulk 2H-MoS₂", "Capture at the (0/-1) level of Ti on a cation's site, in several hosts"], "method": "Every value is calculated by DFT, and not measured, in our plane-wave PAW DFT code. Each is under its method's name: the screened hybrid HSE06; DD-r²SCAN, which is r²SCAN with a share of 1/ε∞ = 0.084 of unscreened exact exchange; the middle-range hybrid HISS; or plain r²SCAN, whose gap is too narrow. The cell has 120 sites, on the measured lattice (Physical Review B 65, 0921051, 2002), with one mean-value k-point and smooth cutoffs centred on 330 eV (HSE06 and HISS) and 450 eV (DD-r²SCAN and r²SCAN). Each charge's start came from a search of many sites, shapes and spins in r²SCAN and HSE06, on an earlier build. HSE06 relaxed those starts. To find two states that a downhill path joins, one charge's structure is then given the other charge and relaxed. Each method relaxed both states at those spins, and followed each along the line through the minima, with closed shells kept unpolarised. Lower electronic states were searched for at both minima's structures, and not at the other points. The points take a looser SCF tolerance than the default, which moved a test's energy by under 0.2 meV. Where the carrier leaves its orbital on the defect, the difference of the two curves is extended as a straight line. Levels have Kumagai and Oba's correction (Phys. Rev. B 89, 195205), and count from that method's own band edges. The ions beyond the cell are added, as a second vibration that a point charge displaces, to the relaxation energies, Huang–Rhys factors, light, barriers and cross-sections. Cross-sections follow Alkauskas, Yan and Van de Walle (Phys. Rev. B 90, 075202), on each method's anharmonic curves. All take HSE06's electron–phonon coupling with the bands within 26 meV of the edge, uncorrected for the cell's charge, and a point charge's Sommerfeld factor at HSE06's harmonic mean mass. That analysis is by our own code. There is no spin–orbit coupling, dispersion term, vibrational entropy or narrowing of the gap by vibrations.", "lab_check": {"result": "This kind missed most of the marks that were set before it was compared with measurements. Only its levels passed. The figures are HSE06's, mostly for Si, Ge and GaN, and no gate oxide or silicon nitride was checked.", "levels": "Passed in HSE06 and DD-r²SCAN, and missed in the other two. 55 of 57 were found, and missed by 0.13 eV on average (10% of the gap), and by up to 0.67. DD-r²SCAN's missed by 0.13, HISS's by 0.18 and r²SCAN's by 0.28. Differences within a host missed by 0.14 eV, which is 90% of their mean size, though those over 0.2 eV had the right sign in 93% of pairs. The only three in oxides (Ga₂O₃ and ZnO) were all about 0.4 eV too shallow (34 to 71% of their depth). HSE06's gaps of GaN and AlN are 8% too narrow, and the other hybrids' 5 to 16% too wide. Oxides' gaps may be further off.", "relaxation_energies": "Missed. 20 were too large by 0.17 eV on average (53% of the measured mean), as an offset and not a factor, and the other hybrids' were larger still. In GaN about 0.07 eV of that comes from how the measured ones are defined. Changes within a host were good to 28%, and those over 0.1 eV had the right sign in 96% of pairs. Ten phonon energies were 37% too low, largely as they leave out the ions beyond the cell.", "light": "Missed. All 16 energies were too low, by 0.45 eV on average (17%; DD-r²SCAN's missed by 12% and HISS's by 11%) and by up to 1.3 in ZnO, though changes over 0.2 eV within a host all had the right sign. Ten widths in GaN were within 11% on average, but their order was unreliable.", "cross_sections": "Missed badly. 30 of 44 got a value. The 16 that release under three times their relaxation energy were off by a median factor of 10, and by up to 10⁵. The other 14 were off by a median factor of about 6,000, and by up to 10¹⁰ or more, nearly all too low, as were all 7 at attractive centres.", "barriers": "Missed. The cross-sections' own had a value for only 11, which missed by 0.02 eV on average, or as much as their size. Of the 16 classical barriers on the curves, 8 were under 0.1 eV, and the rest were 0.12 to 2.3 eV. So a high barrier or a small cross-section here doesn't show that the real capture is slow."}, "known_error": "A random sample, of 69 levels of 25 defects, was repeated in HSE06 in a cell about twice as large, at one k-point. In gaps over 2 eV the levels moved by 0.3% of the gap on average, the relaxation energies by 1.5% of their mean and the barriers by 5% of theirs. In narrower gaps those were 1.3%, 7% and 27%, the last mostly in a few cases. Cross-sections typically moved under twofold, but at worst by over 10⁵ (in Ge). By the later, fuller set of those repeats, about one in nine distances between the minima, and one in seven Huang–Rhys factors, moved by 10% or more. Searching 26 crossings in all coordinates changed their barriers by about 20% of their mean, and lowered 5 by over 0.1 eV. In a small cell, VASP's HSE06 repeated 172 sums of the two relaxation energies to 0.3% of their mean in the wider gaps, and to 0.5% in the narrower. In one more it ended in another electronic state, and was 55% higher. A barrier that rests on an extended curve is rough. Searching 61 defects again, with three times the random moves, found a lower state at 7 of their 183 stable charges (4%).", "definitions": "Q is the mass-weighted distance along the straight line from the higher charge's minimum (x = 0) to the lower's (x = 1). A charge's relaxation energy is its energy at the other's structure above its own minimum. Its phonon energy is from the cell's curvature along Q about that minimum, and its Huang–Rhys factor counts the phonons in its relaxation. A barrier on the curves is the least classical energy at which the two states meet, with the carrier at its band's edge. Tunnelling or a crossing off the line can make a real activation energy far lower, and a repulsive centre's field adds to it. Marcus's is (released − λ)²/4λ, for the mean relaxation energy λ, where the two are within twofold. A capture is inverted if it releases more than the final charge's relaxation energy. Light's energies are vertical ones, between the level and that band's edge. They're given where they lie in the gap and both charges keep the carrier on the defect, and don't show that it glows. A width is at half height, for a Gaussian. It takes one vibration along the line for all those in the cell, and so is narrower than they would give wherever soft and stiff ones both take part. A cross-section is for direct capture by many phonons alone, into one final structure, and is the coefficient over √(3kT/m), with the density-of-states mass. It leaves out capture through excited or hydrogen-like states, other vibrations, Auger capture and light, so a real one can be far larger. The carrier is taken to be in its band, though many oxides trap holes by themselves. A host's atom between the sites, with an empty site beside it, has sometimes just swung aside by about 1 Å, with its bonds whole. A small v is a vacancy.", "band_gap_eV": {"HSE06": 1.34, "DD-r²SCAN": 1.37, "HISS": 1.33, "r²SCAN": 0.99}, "level_above_valence_band_eV": {"HSE06": 0.13, "DD-r²SCAN": 0.19, "HISS": 0.1, "r²SCAN": 0.08}, "distance_between_the_minima_u½Å": {"HSE06": 0.34, "DD-r²SCAN": 0.25, "HISS": 0.57, "r²SCAN": 0.24}, "longest_move_of_an_atom_Å": {"HSE06": 0.01, "DD-r²SCAN": 0.01, "HISS": 0.03, "r²SCAN": 0.01}, "states": [{"charge": 0, "net_spin_μB": 0, "structure_in_HSE06": "One Ti lies on a 6-fold site of Mo, with 6 S at 2.39 to 2.40 Å.", "relaxation_energy_eV": {"HSE06": 0.01, "DD-r²SCAN": 0.01, "HISS": 0.03, "r²SCAN": 0.01}, "phonon_energy_meV": {"HSE06": 23, "DD-r²SCAN": 29, "HISS": 27, "r²SCAN": 27}, "Huang_Rhys_factor": {"HSE06": 0.34, "DD-r²SCAN": 0.24, "HISS": 1.0, "r²SCAN": 0.2}}, {"charge": -1, "net_spin_μB": 1, "structure_in_HSE06": "One Ti lies on a 6-fold site of Mo, with 6 S at 2.40 Å.", "relaxation_energy_eV": {"HSE06": 0.01, "DD-r²SCAN": 0.01, "HISS": 0.02, "r²SCAN": 0.01}, "phonon_energy_meV": {"HSE06": 24, "DD-r²SCAN": 29, "HISS": 23, "r²SCAN": 27}, "Huang_Rhys_factor": {"HSE06": 0.35, "DD-r²SCAN": 0.23, "HISS": 0.69, "r²SCAN": 0.2}}], "electron_capture": {"reaction": "Ti_Mo(0) + e⁻ → Ti_Mo(-1)", "centre": "neutral", "energy_released_eV": {"HSE06": 1.21, "DD-r²SCAN": 1.18, "HISS": 1.23, "r²SCAN": 0.91}, "barrier_on_the_curves_eV": {"HSE06": "over 2.5", "DD-r²SCAN": "over 2.5", "HISS": "over 2.5", "r²SCAN": "over 2.5"}, "Marcus's_barrier_eV": {"HSE06": "over 2.5", "DD-r²SCAN": "over 2.5", "HISS": "over 2.5", "r²SCAN": "over 2.5"}, "emitted_light_eV": {"HSE06": 1.2, "DD-r²SCAN": 1.17, "HISS": 1.21, "r²SCAN": 0.9}, "its_width_at_0_K_eV": {"HSE06": 0.04, "DD-r²SCAN": 0.04, "HISS": 0.04, "r²SCAN": 0.03}, "absorbed_light_that_frees_the_carrier_eV": {"HSE06": 1.21, "DD-r²SCAN": 1.19, "HISS": 1.26, "r²SCAN": 0.91}, "doubts_on_the_cross_section": "In HSE06 the capture releases over three times its relaxation energy, where one vibration gives far too little, and other routes usually take over.", "direct_multiphonon_cross_section_at_300_K_cm²": {"HSE06": "under 1e-24", "DD-r²SCAN": "under 1e-24", "HISS": "under 1e-24", "r²SCAN": "under 1e-24"}, "in_HSE06": {"coupling_eV_per_u½Å": 0.0013, "coupling_taken_at": "Ti_Mo(-1)", "Sommerfeld_factor_at_300_K": 1.0}}, "hole_capture": {"reaction": "Ti_Mo(-1) + h⁺ → Ti_Mo(0)", "centre": "attractive", "energy_released_eV": {"HSE06": 0.13, "DD-r²SCAN": 0.19, "HISS": 0.1, "r²SCAN": 0.08}, "barrier_rests_on_an_extended_curve_in": "DD-r²SCAN and HISS", "barrier_on_the_curves_eV": {"HSE06": 0.57, "DD-r²SCAN": 1.52, "HISS": 0.04, "r²SCAN": 0.27}, "Marcus's_barrier_eV": {"HSE06": 0.43, "DD-r²SCAN": 1.11, "HISS": 0.06, "r²SCAN": 0.24}, "emitted_light_eV": {"HSE06": 0.12, "DD-r²SCAN": 0.18, "HISS": 0.07, "r²SCAN": 0.08}, "its_width_at_0_K_eV": {"HSE06": 0.04, "DD-r²SCAN": 0.03, "r²SCAN": 0.03}, "absorbed_light_that_frees_the_carrier_eV": {"HSE06": 0.14, "DD-r²SCAN": 0.19, "HISS": 0.11, "r²SCAN": 0.09}, "no_cross_section": "No usable electron–phonon coupling was obtained."}, "agreement_between_methods": {"the_level_lies": {"in the gap's lower half": "HSE06, DD-r²SCAN, HISS and r²SCAN"}, "the_lower_barrier_on_the_curves_is": {"the hole's": "HSE06, DD-r²SCAN, HISS and r²SCAN"}, "the_electron's_capture_is": {"inverted": "HSE06, DD-r²SCAN, HISS and r²SCAN"}, "the_hole's_capture_is": {"inverted": "HSE06, DD-r²SCAN, HISS and r²SCAN"}, "range_of_λ_among_the_hybrids_as_percent_of_its_mean": 117}, "atoms_in_HSE06": {"orbital_that_takes_the_carrier": "By Löwdin's projections at x = 0.5 and one k-point, which can make like atoms differ, it has 9% on Ti1 (mostly d), 6% on Mo5 (mostly d), 6% on Mo2 (mostly d), 6% on Mo1 (mostly d), 6% on Mo4 (mostly d) and 6% on Mo6 (mostly d), and 16% on the half of the atoms that is furthest from the defect.", "bonds_and_near_distances_that_change_most_Å_from_0_to_-1": ["Mo2–S4 2.377 → 2.384", "Mo3–S4 2.379 → 2.386", "Mo2–S3 2.378 → 2.385", "Mo3–S3 2.379 → 2.385", "Mo5–S6 2.378 → 2.385", "Mo5–S5 2.378 → 2.385"], "columns": "atom | place at x = 0, in Å from the defect's middle | move to x = 1, in Å | moments at x = 0 and 1, in μB | Bader charges likewise", "nearest_atoms": ["Ti1 | 0.00 0.00 0.00 | 0.00 0.00 0.00 | 0.00 0.10 | 1.72 1.70", "S1 | 1.60 -0.93 1.51 | 0.00 0.00 0.01 | 0.00 0.02 | -0.75 -0.76", "S2 | 1.61 -0.93 -1.51 | 0.00 0.00 -0.01 | 0.00 0.02 | -0.75 -0.76", "S3 | -1.61 -0.93 -1.52 | 0.01 0.00 -0.01 | 0.00 0.02 | -0.75 -0.77", "S4 | -1.61 -0.93 1.51 | 0.01 0.00 0.01 | 0.00 0.02 | -0.75 -0.76", "S5 | 0.00 1.86 1.51 | 0.00 0.00 0.01 | 0.00 0.02 | -0.75 -0.76", "S6 | 0.00 1.86 -1.51 | 0.00 -0.01 -0.01 | 0.00 0.02 | -0.75 -0.76", "Mo1 | 3.20 -0.02 0.00 | 0.00 0.01 0.00 | 0.00 0.10 | 1.32 1.31", "Mo2 | -3.20 -0.02 0.00 | 0.00 0.01 0.00 | 0.00 0.10 | 1.32 1.31", "Mo3 | -1.61 -2.76 0.00 | 0.01 0.00 0.00 | 0.00 0.09 | 1.32 1.31", "Mo4 | 1.61 -2.77 0.00 | 0.00 0.00 0.00 | 0.00 0.09 | 1.32 1.31", "Mo5 | -1.59 2.78 0.00 | 0.00 -0.01 0.00 | 0.00 0.10 | 1.33 1.31", "Mo6 | 1.59 2.78 0.00 | 0.01 -0.01 0.00 | 0.00 0.09 | 1.32 1.31", "S7 | -3.19 -3.67 1.53 | 0.01 0.00 0.00 | 0.00 0.01 | -0.66 -0.67"]}, "curves_in_HSE06": {"columns": "x | Q in u½Å | the cell's energy in eV above its own minimum, of Ti_Mo(0) | of Ti_Mo(-1). Brackets mark a point that the curve leaves out, as one charge's electrons are changing their state there or before it, and a dash one that wasn't obtained.", "points": ["-17.83 | -6.08 | 2.609 | 2.935", "-13.23 | -4.51 | 1.408 | 1.646", "-8.78 | -2.99 | 0.608 | 0.764", "-4.30 | -1.47 | 0.143 | 0.221", "0.00 | 0.00 | 0.000 | 0.008", "0.50 | 0.17 | 0.002 | 0.002", "1.00 | 0.34 | 0.007 | 0.000", "5.26 | 1.79 | 0.204 | 0.137", "9.94 | 3.39 | 0.711 | 0.592", "14.84 | 5.06 | (1.546) | 1.389", "20.15 | 6.87 | (2.772) | 2.584"]}, "host_crystal": {"primitive_cell_Å": ["3.1690 0.0000 0.0000", "-1.5845 2.7444 0.0000", "0.0000 0.0000 12.3240"], "supercell_matrix": [[4, 0, 0], [0, -1, -1], [3, 5, 0]], "nearest_image_Å": 12.7, "means_over_directions_in_r²SCAN": {"optical_permittivity": 11.87, "static_permittivity": 12.0, "mean_longitudinal_optical_phonon_meV": 49}, "masses_of_one_band_and_valley_in_HSE06": {"electron": {"density_of_states": 1.8, "harmonic_mean": 0.58}, "hole": {"density_of_states": 0.68, "harmonic_mean": 0.67}}}, "run_times": ["HSE06 relaxation and search for lower electronic states in our DFT code, 3 runs (120 atoms): 27 to 45 s each on one H100.", "HSE06 in our DFT code: both charges' relaxations, the points of both curves, and the searches for lower electronic states (120 atoms): 129 s on one H100.", "HSE06 relaxation of the perfect supercell, and band edges in the primitive cell, in our DFT code (120 atoms): 12 s on one H100.", "HSE06 electron–phonon couplings with the band edges in our DFT code (120 atoms): 85 s on one H100.", "DD-r²SCAN in our DFT code: both charges' relaxations, the points of both curves, and the searches for lower electronic states (120 atoms): 176 s on one H100.", "DD-r²SCAN relaxation of the perfect supercell, and band edges in the primitive cell, in our DFT code (120 atoms): 14 s on one H200.", "HISS in our DFT code: both charges' relaxations, the points of both curves, and the searches for lower electronic states (120 atoms): 365 s on one H100.", "HISS relaxation of the perfect supercell, and band edges in the primitive cell, in our DFT code (120 atoms): 26 s on one H100.", "r²SCAN in our DFT code: both charges' relaxations, the points of both curves, and the searches for lower electronic states (120 atoms): 830 s on 32 vCPUs (Intel Xeon 6975P-C).", "r²SCAN relaxation of the perfect supercell, and band edges in the primitive cell, in our DFT code (120 atoms): 13 s on 32 vCPUs (AMD EPYC)."]}